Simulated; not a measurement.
{"formula": "Rb2CuAuS2", "space_group": "C2/m", "property": "band gap", "method": {"name": "HSE06, without phonons or spin–orbit coupling, but for the values that name the coupling", "program": "dft", "known_error": "In our tests on 80 compounds of Cu or Ag, HSE06 missed the measured gap by 0.35 eV on average, and was usually too narrow."}, "notes": ["The change that spin–orbit coupling makes to the gap is from HSE06 made self-consistent with it.", "Coordinates of k are in the reciprocal axes of the conventional cell."], "structure": {"cell": {"a": 14.646, "b": 4.841, "c": 5.187, "beta": 91.23}, "sites": [["Rb", "4i", 0.3496, 0, 0.2602], ["Cu", "2a", 0, 0, 0], ["Au", "2c", 0, 0, 0.5], ["S", "4i", 0.1251, 0, 0.226]], "relaxed_in": "r²SCAN+rVV10", "starting_structure": "a calculated one from the Open Quantum Materials Database"}, "values": {"band_gap_eV": 2.31, "gap_type": "indirect, but nearly direct", "valence_top_at": "zone-boundary point k = (1, 0, 0)", "conduction_bottom_at": "Γ", "least_direct_gap_eV": 2.34, "least_direct_gap_at": "Γ", "band_gap_with_spin_orbit_eV": 2.22, "gap_type_with_spin_orbit": "indirect", "least_direct_gap_with_spin_orbit_eV": 2.25}, "ground_state": {"method": "r²SCAN+rVV10", "program": "dft", "energy_above_hull_meV_per_atom": 15, "band_gap_eV": 1.61, "band_gap_with_spin_orbit_eV": 1.53, "magnetic_order": "none"}, "run_times": {"this_property": ["HSE06 single point with band energies, 2 runs (6 atoms): 6 s (30 k-points, bands at 1 k-point) and 23 s (60 k-points, bands at 2 k-points) on 16 vCPUs.", "HSE06+SOC single point with band energies (6 atoms, 30 k-points, bands at 1 k-point): 31 s on 16 vCPUs (AMD EPYC).", "Together these used 16 vCPU-minutes."]}}